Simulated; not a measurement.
{"series": "Core levels after adsorption of COS on Ru(0001)", "what_changes": "how the surface is ended", "about": "These values are gathered from the members' own records, and the series may have further members that aren't given here. A pair of members is compared in the methods that have both. The methods disagree on it if two put it in opposite orders, each by more than any stated margin, and it's otherwise too close to tell if one is within that margin. Signs are counted likewise. A percentage is null where the mean size is within the margin. Agreement between methods doesn't show that they're right.", "quantities": [{"quantity": "S 2p3/2 binding energy from the Fermi level, in eV", "methods_and_checks": ["Plane-wave PAW DFT in VASP 6.6.1, as the difference of total energies with and without a core hole, corrected on a surface for the hole's periodic images. Each functional takes the same structure, which r²SCAN+rVV10 in our DFT code relaxed, mostly from a learned potential's proposal. Each element's binding energies are tied to one measured line, so the functionals' agreement on their size shows little, and it's their changes between members that test them. The runs have a frozen core, and on our test molecules r²SCAN's 2p shifts of Al, Si, P and S were on average 6 to 7% larger than all-electron PySCF's, by up to 0.6 eV, and some metals' were off by as large a share or more. A small shift whose initial- and final-state parts nearly cancel can be off by a larger one. A member with unlike atoms of an element gives the sort that its note names. Unless the quantity names an element, that atom can be of another element from one member to the next, as the one that binds comes first. Outside metals each face has its own zero, its vacuum level, so a change of binding energy between faces includes that of their potentials, and spectra wouldn't show it as it stands. Members can differ in their site and coverage, and their own records have the known errors."], "members": [{"member": "bare Ru(0001)", "note": "2p3/2 of S in COS, bonded to C, and to Ru of the surface; its sort is unchecked against measurements", "r²SCAN": 163.63, "RPBE": 163.54, "PBEsol": 163.54}, {"member": "Ru(0001), with a quarter layer of O in hcp hollows (2×2)", "note": "2p3/2 of S in COS, bonded to C, and to 2 Ru of the surface; its own record has a doubt; its sort is unchecked against measurements", "r²SCAN": 161.99, "RPBE": 162.09, "PBEsol": 162.19}], "agreement": {"margin": 0.1, "all methods": {"on_each_member's_sign": {"agree": 2, "disagree": 0}, "on_each_pair's_order": {"agree": 1, "disagree": 0}}, "RPBE against r²SCAN": {"on_each_member's_sign": {"agree": 2, "disagree": 0}, "on_each_pair's_order": {"agree": 1, "disagree": 0}, "mean_difference": 0.005, "mean_absolute_difference_as_percent_of_the_mean_size": 0.1, "mean_absolute_difference_in_changes_between_members_as_percent_of_their_mean_size": 11.6}, "PBEsol against r²SCAN": {"on_each_member's_sign": {"agree": 2, "disagree": 0}, "on_each_pair's_order": {"agree": 1, "disagree": 0}, "mean_difference": 0.055, "mean_absolute_difference_as_percent_of_the_mean_size": 0.1, "mean_absolute_difference_in_changes_between_members_as_percent_of_their_mean_size": 17.7}}}, {"quantity": "shift from free COS's S bonded to C, in eV", "methods_and_checks": ["Plane-wave PAW DFT in VASP 6.6.1, as the difference of total energies with and without a core hole, corrected on a surface for the hole's periodic images. Each functional takes the same structure, which r²SCAN+rVV10 in our DFT code relaxed, mostly from a learned potential's proposal. Each element's binding energies are tied to one measured line, so the functionals' agreement on their size shows little, and it's their changes between members that test them. The runs have a frozen core, and on our test molecules r²SCAN's 2p shifts of Al, Si, P and S were on average 6 to 7% larger than all-electron PySCF's, by up to 0.6 eV, and some metals' were off by as large a share or more. A small shift whose initial- and final-state parts nearly cancel can be off by a larger one. A member with unlike atoms of an element gives the sort that its note names. Unless the quantity names an element, that atom can be of another element from one member to the next, as the one that binds comes first. Outside metals each face has its own zero, its vacuum level, so a change of binding energy between faces includes that of their potentials, and spectra wouldn't show it as it stands. Members can differ in their site and coverage, and their own records have the known errors."], "members": [{"member": "bare Ru(0001)", "note": "2p3/2 of S in COS, bonded to C, and to Ru of the surface; counted from free COS's S bonded to C; its sort is unchecked against measurements", "r²SCAN": -2.01, "RPBE": -2.17, "PBEsol": -1.99}, {"member": "Ru(0001), with a quarter layer of O in hcp hollows (2×2)", "note": "2p3/2 of S in COS, bonded to C, and to 2 Ru of the surface; counted from free COS's S bonded to C; its own record has a doubt; its sort is unchecked against measurements", "r²SCAN": -3.49, "RPBE": -3.47, "PBEsol": -3.21}], "agreement": {"margin": 0.1, "all methods": {"on_each_member's_sign": {"agree": 2, "disagree": 0}, "on_each_pair's_order": {"agree": 1, "disagree": 0}}, "RPBE against r²SCAN": {"on_each_member's_sign": {"agree": 2, "disagree": 0}, "on_each_pair's_order": {"agree": 1, "disagree": 0}, "mean_difference": -0.07, "mean_absolute_difference_as_percent_of_the_mean_size": 3.3, "mean_absolute_difference_in_changes_between_members_as_percent_of_their_mean_size": 12.2}, "PBEsol against r²SCAN": {"on_each_member's_sign": {"agree": 2, "disagree": 0}, "on_each_pair's_order": {"agree": 1, "disagree": 0}, "mean_difference": 0.15, "mean_absolute_difference_as_percent_of_the_mean_size": 5.5, "mean_absolute_difference_in_changes_between_members_as_percent_of_their_mean_size": 17.6}}}, {"quantity": "O 1s binding energy from the Fermi level, in eV", "methods_and_checks": ["Plane-wave PAW DFT in VASP 6.6.1, as the difference of total energies with and without a core hole, corrected on a surface for the hole's periodic images. Each functional takes the same structure, which r²SCAN+rVV10 in our DFT code relaxed, mostly from a learned potential's proposal. Each element's binding energies are tied to one measured line, so the functionals' agreement on their size shows little, and it's their changes between members that test them. The runs have a frozen core, and on our test molecules r²SCAN's 2p shifts of Al, Si, P and S were on average 6 to 7% larger than all-electron PySCF's, by up to 0.6 eV, and some metals' were off by as large a share or more. A small shift whose initial- and final-state parts nearly cancel can be off by a larger one. A member with unlike atoms of an element gives the sort that its note names. Unless the quantity names an element, that atom can be of another element from one member to the next, as the one that binds comes first. Outside metals each face has its own zero, its vacuum level, so a change of binding energy between faces includes that of their potentials, and spectra wouldn't show it as it stands. Members can differ in their site and coverage, and their own records have the known errors."], "members": [{"member": "bare Ru(0001)", "note": "1s of O in COS, bonded to C; its sort is unchecked against measurements", "r²SCAN": 532.82, "RPBE": 532.67, "PBEsol": 532.71}, {"member": "Ru(0001), with a quarter layer of O in hcp hollows (2×2)", "note": "1s of O in COS, bonded to C, and to Ru of the surface; its own record has a doubt; its sort is unchecked against measurements", "r²SCAN": 530.51, "RPBE": 530.55, "PBEsol": 530.69}], "agreement": {"margin": 0.1, "all methods": {"on_each_member's_sign": {"agree": 2, "disagree": 0}, "on_each_pair's_order": {"agree": 1, "disagree": 0}}, "RPBE against r²SCAN": {"on_each_member's_sign": {"agree": 2, "disagree": 0}, "on_each_pair's_order": {"agree": 1, "disagree": 0}, "mean_difference": -0.055, "mean_absolute_difference_as_percent_of_the_mean_size": 0.0, "mean_absolute_difference_in_changes_between_members_as_percent_of_their_mean_size": 8.2}, "PBEsol against r²SCAN": {"on_each_member's_sign": {"agree": 2, "disagree": 0}, "on_each_pair's_order": {"agree": 1, "disagree": 0}, "mean_difference": 0.035, "mean_absolute_difference_as_percent_of_the_mean_size": 0.0, "mean_absolute_difference_in_changes_between_members_as_percent_of_their_mean_size": 12.6}}}, {"quantity": "shift from free COS's O bonded to C, in eV", "methods_and_checks": ["Plane-wave PAW DFT in VASP 6.6.1, as the difference of total energies with and without a core hole, corrected on a surface for the hole's periodic images. Each functional takes the same structure, which r²SCAN+rVV10 in our DFT code relaxed, mostly from a learned potential's proposal. Each element's binding energies are tied to one measured line, so the functionals' agreement on their size shows little, and it's their changes between members that test them. The runs have a frozen core, and on our test molecules r²SCAN's 2p shifts of Al, Si, P and S were on average 6 to 7% larger than all-electron PySCF's, by up to 0.6 eV, and some metals' were off by as large a share or more. A small shift whose initial- and final-state parts nearly cancel can be off by a larger one. A member with unlike atoms of an element gives the sort that its note names. Unless the quantity names an element, that atom can be of another element from one member to the next, as the one that binds comes first. Outside metals each face has its own zero, its vacuum level, so a change of binding energy between faces includes that of their potentials, and spectra wouldn't show it as it stands. Members can differ in their site and coverage, and their own records have the known errors."], "members": [{"member": "bare Ru(0001)", "note": "1s of O in COS, bonded to C; counted from free COS's O bonded to C; its sort is unchecked against measurements", "r²SCAN": -2.56, "RPBE": -2.73, "PBEsol": -2.53}, {"member": "Ru(0001), with a quarter layer of O in hcp hollows (2×2)", "note": "1s of O in COS, bonded to C, and to Ru of the surface; counted from free COS's O bonded to C; its own record has a doubt; its sort is unchecked against measurements", "r²SCAN": -4.71, "RPBE": -4.7, "PBEsol": -4.42}], "agreement": {"margin": 0.1, "all methods": {"on_each_member's_sign": {"agree": 2, "disagree": 0}, "on_each_pair's_order": {"agree": 1, "disagree": 0}}, "RPBE against r²SCAN": {"on_each_member's_sign": {"agree": 2, "disagree": 0}, "on_each_pair's_order": {"agree": 1, "disagree": 0}, "mean_difference": -0.08, "mean_absolute_difference_as_percent_of_the_mean_size": 2.5, "mean_absolute_difference_in_changes_between_members_as_percent_of_their_mean_size": 8.4}, "PBEsol against r²SCAN": {"on_each_member's_sign": {"agree": 2, "disagree": 0}, "on_each_pair's_order": {"agree": 1, "disagree": 0}, "mean_difference": 0.16, "mean_absolute_difference_as_percent_of_the_mean_size": 4.4, "mean_absolute_difference_in_changes_between_members_as_percent_of_their_mean_size": 12.1}}}, {"quantity": "C 1s binding energy from the Fermi level, in eV", "methods_and_checks": ["Plane-wave PAW DFT in VASP 6.6.1, as the difference of total energies with and without a core hole, corrected on a surface for the hole's periodic images. Each functional takes the same structure, which r²SCAN+rVV10 in our DFT code relaxed, mostly from a learned potential's proposal. Each element's binding energies are tied to one measured line, so the functionals' agreement on their size shows little, and it's their changes between members that test them. The runs have a frozen core, and on our test molecules r²SCAN's 2p shifts of Al, Si, P and S were on average 6 to 7% larger than all-electron PySCF's, by up to 0.6 eV, and some metals' were off by as large a share or more. A small shift whose initial- and final-state parts nearly cancel can be off by a larger one. A member with unlike atoms of an element gives the sort that its note names. Unless the quantity names an element, that atom can be of another element from one member to the next, as the one that binds comes first. Outside metals each face has its own zero, its vacuum level, so a change of binding energy between faces includes that of their potentials, and spectra wouldn't show it as it stands. Members can differ in their site and coverage, and their own records have the known errors."], "members": [{"member": "bare Ru(0001)", "note": "1s of C in COS, bonded to O and S; its sort is unchecked against measurements", "r²SCAN": 286.86, "RPBE": 286.57, "PBEsol": 286.73}, {"member": "Ru(0001), with a quarter layer of O in hcp hollows (2×2)", "note": "1s of C in COS, bonded to O and S, and to 3 Ru of the surface; its own record has a doubt; its sort is unchecked against measurements", "r²SCAN": 285.53, "RPBE": 285.51, "PBEsol": 285.69}], "agreement": {"margin": 0.1, "all methods": {"on_each_member's_sign": {"agree": 2, "disagree": 0}, "on_each_pair's_order": {"agree": 1, "disagree": 0}}, "RPBE against r²SCAN": {"on_each_member's_sign": {"agree": 2, "disagree": 0}, "on_each_pair's_order": {"agree": 1, "disagree": 0}, "mean_difference": -0.155, "mean_absolute_difference_as_percent_of_the_mean_size": 0.1, "mean_absolute_difference_in_changes_between_members_as_percent_of_their_mean_size": 20.3}, "PBEsol against r²SCAN": {"on_each_member's_sign": {"agree": 2, "disagree": 0}, "on_each_pair's_order": {"agree": 1, "disagree": 0}, "mean_difference": 0.015, "mean_absolute_difference_as_percent_of_the_mean_size": 0.1, "mean_absolute_difference_in_changes_between_members_as_percent_of_their_mean_size": 21.8}}}, {"quantity": "shift from free COS's C bonded to O and S, in eV", "methods_and_checks": ["Plane-wave PAW DFT in VASP 6.6.1, as the difference of total energies with and without a core hole, corrected on a surface for the hole's periodic images. Each functional takes the same structure, which r²SCAN+rVV10 in our DFT code relaxed, mostly from a learned potential's proposal. Each element's binding energies are tied to one measured line, so the functionals' agreement on their size shows little, and it's their changes between members that test them. The runs have a frozen core, and on our test molecules r²SCAN's 2p shifts of Al, Si, P and S were on average 6 to 7% larger than all-electron PySCF's, by up to 0.6 eV, and some metals' were off by as large a share or more. A small shift whose initial- and final-state parts nearly cancel can be off by a larger one. A member with unlike atoms of an element gives the sort that its note names. Unless the quantity names an element, that atom can be of another element from one member to the next, as the one that binds comes first. Outside metals each face has its own zero, its vacuum level, so a change of binding energy between faces includes that of their potentials, and spectra wouldn't show it as it stands. Members can differ in their site and coverage, and their own records have the known errors."], "members": [{"member": "bare Ru(0001)", "note": "1s of C in COS, bonded to O and S; counted from free COS's C bonded to O and S; its sort is unchecked against measurements", "r²SCAN": -3.49, "RPBE": -3.59, "PBEsol": -3.32}, {"member": "Ru(0001), with a quarter layer of O in hcp hollows (2×2)", "note": "1s of C in COS, bonded to O and S, and to 3 Ru of the surface; counted from free COS's C bonded to O and S; its own record has a doubt; its sort is unchecked against measurements", "r²SCAN": -4.66, "RPBE": -4.5, "PBEsol": -4.24}], "agreement": {"margin": 0.1, "all methods": {"on_each_member's_sign": {"agree": 2, "disagree": 0}, "on_each_pair's_order": {"agree": 1, "disagree": 0}}, "RPBE against r²SCAN": {"on_each_member's_sign": {"agree": 2, "disagree": 0}, "on_each_pair's_order": {"agree": 1, "disagree": 0}, "mean_difference": 0.03, "mean_absolute_difference_as_percent_of_the_mean_size": 3.2, "mean_absolute_difference_in_changes_between_members_as_percent_of_their_mean_size": 22.2}, "PBEsol against r²SCAN": {"on_each_member's_sign": {"agree": 2, "disagree": 0}, "on_each_pair's_order": {"agree": 1, "disagree": 0}, "mean_difference": 0.295, "mean_absolute_difference_as_percent_of_the_mean_size": 7.2, "mean_absolute_difference_in_changes_between_members_as_percent_of_their_mean_size": 21.4}}}, {"quantity": "shift from the substrate's own line, of a surface atom that the species has changed, in eV", "methods_and_checks": ["Plane-wave PAW DFT in VASP 6.6.1, as the difference of total energies with and without a core hole, corrected on a surface for the hole's periodic images. Each functional takes the same structure, which r²SCAN+rVV10 in our DFT code relaxed, mostly from a learned potential's proposal. Each element's binding energies are tied to one measured line, so the functionals' agreement on their size shows little, and it's their changes between members that test them. The runs have a frozen core, and on our test molecules r²SCAN's 2p shifts of Al, Si, P and S were on average 6 to 7% larger than all-electron PySCF's, by up to 0.6 eV, and some metals' were off by as large a share or more. A small shift whose initial- and final-state parts nearly cancel can be off by a larger one. A member with unlike atoms of an element gives the sort that its note names. Unless the quantity names an element, that atom can be of another element from one member to the next, as the one that binds comes first. Outside metals each face has its own zero, its vacuum level, so a change of binding energy between faces includes that of their potentials, and spectra wouldn't show it as it stands. Members can differ in their site and coverage, and their own records have the known errors."], "members": [{"member": "bare Ru(0001)", "note": "3d5/2 of surface Ru bonded to 9 Ru, and to S of the species; its sort is unchecked against measurements", "r²SCAN": -0.29, "RPBE": -0.28, "PBEsol": -0.25}, {"member": "Ru(0001), with a quarter layer of O in hcp hollows (2×2)", "note": "3d5/2 of surface Ru bonded to O and 9 Ru, and to C of the species; its own record has a doubt; its sort is unchecked against measurements", "r²SCAN": 0.07, "RPBE": 0.07, "PBEsol": 0.06}], "agreement": {"margin": 0.1, "all methods": {"on_each_member's_sign": {"agree": 1, "disagree": 0, "too_close_to_tell": 1}, "on_each_pair's_order": {"agree": 1, "disagree": 0}}, "RPBE against r²SCAN": {"on_each_member's_sign": {"agree": 1, "disagree": 0, "too_close_to_tell": 1}, "on_each_pair's_order": {"agree": 1, "disagree": 0}, "mean_difference": 0.005, "mean_absolute_difference_as_percent_of_the_mean_size": 2.8, "mean_absolute_difference_in_changes_between_members_as_percent_of_their_mean_size": 2.8}, "PBEsol against r²SCAN": {"on_each_member's_sign": {"agree": 1, "disagree": 0, "too_close_to_tell": 1}, "on_each_pair's_order": {"agree": 1, "disagree": 0}, "mean_difference": 0.015, "mean_absolute_difference_as_percent_of_the_mean_size": 13.9, "mean_absolute_difference_in_changes_between_members_as_percent_of_their_mean_size": 13.9}}}]}